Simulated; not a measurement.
{"material": "amorphous SiO₂/largely crystalline HfO₂ with an oxide layer of 50% Nb and 50% Zr", "family": "dipole layers between amorphous silica and largely crystalline hafnia", "design": {"dopant": "Nb", "codopant": "Zr", "share": 50}, "added_cations_1e14_per_cm2": {"Nb": 3.63, "Zr": 3.63}, "method": "Learned potentials made this structure. NEP89 quenched the two films, and PET-MAD relaxed them, and then, with every mass set to 25 u, melted the middle of the stack at 5000 K, held it at 3200 K for 4.5 ps, cooled it to 1400 K in 9 ps and then to 100 K, and relaxed it. r²SCAN at 500 eV (PAW, Γ point, dipole correction) then relaxed it for up to 12 steps, towards 0.12 eV/Å. Atoms tagged 0 stayed where the potentials put them, and those tagged 2 moved as one body. The undoped stacks' and crystalline oxides' values were calculated beforehand in the DFT code, with the same PAW files. A threshold shift is the vacuum step of a blank, which is the same stack with a layer of HfO₂, less this stack's.", "check_against_measurements": "This method missed its check: for six elements, differences between mean shifts were 0.32 V off, where 0.25 was allowed and predicting no change gives 0.44. That supports a large change's direction, and not its size. The other quantities are unchecked. No measured shift was compared for Nb. No measured shift was compared for Zr.", "limits": "There is no silicon channel, gate metal or fixed charge, and the layer was put at the interface by hand. The potentials have no explicit long-range electrostatics. PET-MAD's energies favour large dipoles more than r²SCAN's do, so it probably exaggerates differences between layers. The slab's free faces can set its gap. The melt's height is fixed by an assumed volume for each oxide, which the added thickness mostly repeats.", "note": "This is one small glass. Its step scatters from glass to glass by 0.6 to 1.2 V, depending on the layer, so only the mean of many is a prediction. A state's shares are as the DFT code divides it among the atoms, and another division would give other shares.", "zero_of_the_shifts": "The blank only adds HfO₂ to HfO₂, which should shift nothing, yet its vacuum step lies 0.26 ± 0.05 V from that of the stack with no layer, for an unknown cause. So the zero of these shifts is unsure by about that much, and those from the blank were mostly more negative than the measured ones. This layer's mean shift is negative from the blank and positive from the stack with no layer, so the calculation doesn't show which way it moves a threshold.", "threshold_shift_of_all_cells_V": {"mean": -0.132, "standard_error": 0.067, "cells": 126, "mean_from_the_stack_with_no_layer": 0.133}, "r2SCAN": {"vacuum_step_hafnia_less_silica_eV": -1.945, "slab_gap_eV": 3.494, "highest_filled_state_shares": {"O": 0.96, "Si": 0.03, "Hf": 0.0, "Zr": 0.01, "Nb": 0.0}, "lowest_empty_state_shares": {"O": 0.31, "Si": 0.0, "Hf": 0.07, "Zr": 0.0, "Nb": 0.62}, "threshold_shift_V": 0.265, "largest_force_left_eV_per_angstrom": 0.739, "dopants": {"Nb": {"effective_coordination_number": 4.97, "oxygen_bond_angstrom": 1.951, "share_of_its_oxygens_on_Si": 0.21, "share_of_its_oxygens_on_Hf": 0.67}, "Zr": {"effective_coordination_number": 4.81, "oxygen_bond_angstrom": 2.053, "share_of_its_oxygens_on_Si": 0.47, "share_of_its_oxygens_on_Hf": 0.32}}, "Si_O_Si_bridges": 41, "oxygens_on_one_Si": 14, "O_O_bonds": 0}, "structure_from_the_learned_potentials": {"cell_angstrom": [10.5, 10.5, 30.0], "elements": "O O Si O O Si O Si Si O O O Si O O O O O O O O O O Si O O O O O Si Si O Si Si O O O O Si O O O O Si Si O Si Si Si O O Si Si O Si O O O Si O O O Si O Si O O Si O O O Si O O Hf O O O Hf O Hf O O O O O O Hf O O Hf O O O O O Hf O Hf O Hf O Hf O Hf Hf O Hf Hf Hf O Hf O O Hf O O Hf O Hf O Hf O O O O O O O O Hf Hf O Hf O O O O Hf O Hf O O O O O O Zr Nb Nb Zr O O O O Nb O O O O O O O O Nb O Zr O O Zr", "tags": "10111001000001111011110001100110010111100010001010000010110100100001101012122121121112211211112112221122221222212121212211221221111211122221121211111111111111111111111111", "positions_angstrom": [[6.931, 8.486, 11.765], [4.267, 9.809, 9.081], [1.574, 0.96, 13.502], [10.066, 3.887, 14.114], [0.122, 1.047, 12.738], [1.011, 0.326, 7.034], [6.202, 9.382, 7.161], [5.702, 8.548, 12.806], [4.406, 6.244, 7.503], [1.91, 1.123, 5.933], [3.037, 5.492, 7.894], [6.726, 3.792, 5.473], [10.164, 8.204, 6.921], [1.193, 6.54, 10.189], [4.404, 9.584, 12.269], [8.237, 0.192, 13.418], [8.388, 2.15, 11.838], [7.624, 4.59, 7.892], [2.235, 9.497, 10.815], [6.853, 2.179, 14.94], [2.805, 1.669, 12.782], [3.23, 1.332, 10.174], [8.337, 10.475, 8.152], [10.288, 6.881, 9.463], [7.386, 8.302, 9.2], [1.906, 4.099, 9.713], [8.943, 10.005, 11.038], [5.408, 3.419, 7.755], [9.9, 5.67, 8.457], [2.74, 9.123, 12.307], [3.614, 6.332, 12.901], [10.489, 1.35, 7.74], [3.357, 1.663, 6.459], [1.816, 5.225, 10.916], [8.288, 2.269, 6.82], [0.871, 5.077, 12.27], [3.313, 5.41, 11.583], [0.833, 6.016, 15.047], [8.141, 8.58, 10.671], [9.252, 4.658, 5.969], [2.946, 2.609, 7.74], [0.332, 9.541, 6.308], [2.59, 7.587, 12.698], [2.288, 4.052, 8.069], [7.985, 3.82, 6.501], [8.599, 2.178, 9.456], [7.409, 2.342, 10.549], [4.647, 9.438, 7.54], [2.835, 10.396, 9.573], [0.233, 6.815, 6.286], [1.908, 10.267, 8.258], [6.268, 4.406, 8.744], [8.918, 1.454, 8.058], [4.84, 5.424, 6.137], [0.093, 5.363, 13.678], [10.433, 8.205, 8.536], [6.06, 9.187, 14.233], [6.645, 3.776, 10.19], [7.622, 9.087, 7.815], [9.218, 7.335, 10.635], [4.16, 0.255, 6.687], [5.475, 5.844, 8.712], [9.1, 0.715, 12.195], [4.175, 7.852, 7.293], [10.364, 5.351, 6.925], [8.543, 8.26, 6.762], [1.026, 4.237, 7.068], [5.65, 3.079, 14.306], [3.727, 0.716, 17.039], [4.233, 2.712, 5.543], [6.223, 1.251, 10.611], [5.255, 3.833, 6.158], [4.003, 4.174, 16.946], [6.67, 0.526, 24.466], [6.845, 2.228, 20.428], [6.673, 4.025, 24.476], [1.419, 0.524, 24.467], [5.529, 9.211, 18.864], [2.715, 9.266, 24.098], [8.422, 9.276, 18.868], [6.964, 5.763, 20.361], [9.44, 2.273, 22.707], [5.55, 0.458, 20.825], [5.846, 4.616, 14.739], [5.384, 2.216, 19.008], [9.112, 7.525, 24.519], [6.718, 5.772, 22.515], [4.248, 4.02, 19.147], [5.557, 4.062, 20.817], [6.715, 9.275, 22.509], [1.686, 5.734, 20.423], [0.356, 0.493, 20.904], [2.803, 7.564, 20.634], [5.508, 7.459, 20.78], [6.719, 2.282, 22.513], [0.336, 5.672, 18.969], [9.536, 4.082, 19.079], [1.467, 5.77, 22.515], [2.717, 2.269, 24.1], [6.671, 7.527, 24.468], [6.939, 9.235, 20.371], [8.085, 0.506, 20.748], [7.966, 9.272, 24.093], [4.187, 9.268, 22.707], [0.053, 0.523, 22.993], [7.968, 2.271, 24.097], [3.02, 9.152, 18.826], [7.967, 5.772, 24.1], [2.716, 5.767, 24.102], [0.052, 7.522, 22.994], [3.86, 7.519, 24.525], [10.413, 2.833, 15.672], [3.865, 4.018, 24.527], [9.071, 1.335, 15.984], [5.301, 7.52, 22.997], [0.33, 7.553, 20.812], [4.19, 5.77, 22.714], [9.528, 0.455, 19.361], [1.419, 7.519, 24.47], [0.056, 4.023, 22.997], [0.321, 3.977, 20.844], [4.316, 0.393, 19.003], [9.112, 0.52, 24.518], [9.438, 9.274, 22.701], [2.854, 3.986, 20.636], [3.86, 0.514, 24.52], [1.47, 2.279, 22.513], [3.327, 5.61, 14.326], [6.724, 0.606, 16.954], [2.796, 0.499, 20.429], [4.254, 7.484, 19.08], [5.306, 4.022, 23.001], [3.008, 5.782, 18.834], [1.646, 2.303, 20.343], [1.599, 3.726, 16.432], [4.192, 2.272, 22.713], [1.465, 9.27, 22.511], [9.115, 4.021, 24.521], [5.301, 0.52, 22.995], [8.054, 7.514, 20.642], [9.559, 7.491, 19.131], [1.422, 4.022, 24.475], [4.179, 6.845, 16.782], [9.44, 5.772, 22.711], [0.431, 9.343, 19.013], [8.838, 8.942, 15.343], [1.958, 9.872, 13.498], [7.438, 10.368, 15.115], [9.194, 7.178, 15.548], [1.759, 9.244, 20.338], [4.501, 1.357, 11.69], [9.365, 6.435, 13.712], [10.102, 7.347, 17.139], [6.592, 3.825, 17.237], [4.266, 2.491, 15.033], [3.11, 2.337, 16.453], [1.52, 1.538, 15.083], [5.075, 7.052, 12.892], [9.259, 3.7, 17.052], [5.6, 5.782, 18.766], [2.891, 2.487, 18.596], [8.06, 3.944, 20.498], [5.411, 2.789, 12.748], [7.53, 6.579, 16.095], [7.556, 2.275, 16.911], [8.179, 2.029, 18.778], [5.846, 5.554, 16.496], [8.356, 5.818, 18.85], [0.188, 2.191, 18.941], [2.596, 5.627, 16.169]]}, "structure_after_r2SCAN": {"cell_angstrom": [10.5, 10.5, 30.0], "elements": "O O Si O O Si O Si Si O O O Si O O O O O O O O O O Si O O O O O Si Si O Si Si O O O O Si O O O O Si Si O Si Si Si O O Si Si O Si O O O Si O O O Si O Si O O Si O O O Si O O Hf O O O Hf O Hf O O O O O O Hf O O Hf O O O O O Hf O Hf O Hf O Hf O Hf Hf O Hf Hf Hf O Hf O O Hf O O Hf O Hf O Hf O O O O O O O O Hf Hf O Hf O O O O Hf O Hf O O O O O O Zr Nb Nb Zr O O O O Nb O O O O O O O O Nb O Zr O O Zr", "tags": "10111001000001111011110001100110010111100010001010000010110100100001101012122121121112211211112112221122221222212121212211221221111211122221121211111111111111111111111111", "positions_angstrom": [[6.856, 8.244, 11.732], [4.267, 9.809, 9.081], [1.461, 0.626, 13.379], [10.163, 3.183, 13.985], [-0.054, 0.714, 12.788], [1.011, 0.326, 7.034], [6.202, 9.382, 7.161], [5.616, 8.25, 12.751], [4.406, 6.244, 7.503], [1.91, 1.123, 5.933], [3.037, 5.492, 7.894], [6.726, 3.792, 5.473], [10.164, 8.204, 6.921], [1.152, 6.442, 10.218], [4.374, 9.341, 12.257], [7.948, 0.084, 13.47], [8.282, 2.005, 11.849], [7.624, 4.59, 7.892], [2.239, 9.437, 10.755], [7.038, 2.532, 14.51], [2.688, 1.345, 12.67], [3.213, 1.319, 10.118], [8.337, 10.475, 8.152], [10.288, 6.881, 9.463], [7.386, 8.302, 9.2], [1.803, 3.977, 9.633], [8.784, 9.889, 11.094], [5.408, 3.419, 7.755], [9.9, 5.67, 8.457], [2.715, 8.915, 12.209], [3.489, 6.1, 12.788], [10.489, 1.35, 7.74], [3.357, 1.663, 6.459], [1.692, 5.038, 10.849], [8.288, 2.269, 6.82], [0.689, 4.662, 12.08], [3.182, 5.139, 11.515], [0.523, 5.552, 14.792], [8.074, 8.46, 10.68], [9.252, 4.658, 5.969], [2.946, 2.609, 7.74], [0.332, 9.541, 6.308], [2.517, 7.367, 12.484], [2.288, 4.052, 8.069], [7.985, 3.82, 6.501], [8.599, 2.178, 9.456], [7.368, 2.272, 10.517], [4.647, 9.438, 7.54], [2.826, 10.37, 9.55], [0.233, 6.815, 6.286], [1.908, 10.267, 8.258], [6.268, 4.406, 8.744], [8.918, 1.454, 8.058], [4.84, 5.424, 6.137], [-0.116, 4.705, 13.481], [10.433, 8.205, 8.536], [6.045, 8.734, 14.213], [6.632, 3.72, 10.168], [7.622, 9.087, 7.815], [9.206, 7.279, 10.634], [4.16, 0.255, 6.687], [5.475, 5.844, 8.712], [8.902, 0.555, 12.258], [4.175, 7.852, 7.293], [10.364, 5.351, 6.925], [8.543, 8.26, 6.762], [1.026, 4.237, 7.068], [5.588, 3.094, 13.988], [3.605, 0.354, 16.574], [4.233, 2.712, 5.543], [6.195, 1.153, 10.528], [5.255, 3.833, 6.158], [3.807, 3.888, 16.57], [6.294, 0.157, 23.939], [6.538, 1.888, 19.92], [6.297, 3.657, 23.949], [1.042, 0.155, 23.94], [5.191, 8.879, 18.342], [2.338, 8.898, 23.57], [8.052, 8.92, 18.183], [6.614, 5.45, 19.899], [9.064, 1.905, 22.18], [5.19, 0.111, 20.316], [5.547, 4.626, 14.425], [5.109, 1.885, 18.509], [8.735, 7.157, 23.992], [6.342, 5.404, 21.987], [3.948, 3.662, 18.696], [5.194, 3.702, 20.338], [6.339, 8.907, 21.982], [1.325, 5.39, 19.898], [-0.072, 0.192, 20.303], [2.421, 7.216, 20.099], [5.162, 7.15, 20.29], [6.343, 1.914, 21.985], [-0.053, 5.295, 18.514], [9.121, 3.73, 18.637], [1.09, 5.401, 21.987], [2.341, 1.901, 23.573], [6.294, 7.158, 23.94], [6.593, 8.897, 19.825], [7.734, 0.13, 20.091], [7.59, 8.904, 23.566], [3.81, 8.9, 22.18], [-0.324, 0.155, 22.466], [7.591, 1.903, 23.57], [2.662, 8.871, 18.348], [7.591, 5.404, 23.572], [2.339, 5.399, 23.575], [-0.324, 7.154, 22.466], [3.484, 7.151, 23.997], [10.322, 2.304, 15.691], [3.489, 3.649, 23.999], [8.991, 0.747, 16.106], [4.925, 7.151, 22.469], [-0.034, 7.215, 20.287], [3.813, 5.402, 22.186], [9.163, 0.141, 18.643], [1.042, 7.151, 23.942], [-0.321, 3.654, 22.47], [-0.069, 3.545, 20.318], [3.942, 0.09, 18.582], [8.735, 0.152, 23.991], [9.062, 8.905, 22.174], [2.467, 3.646, 20.083], [3.483, 0.146, 23.993], [1.093, 1.911, 21.986], [3.063, 5.417, 14.181], [6.417, 0.46, 16.302], [2.41, 0.14, 20.011], [3.904, 7.202, 18.571], [4.93, 3.654, 22.474], [2.593, 5.465, 18.26], [1.268, 1.927, 19.802], [1.474, 3.362, 16.202], [3.815, 1.904, 22.186], [1.089, 8.902, 21.983], [8.738, 3.652, 23.993], [4.924, 0.152, 22.467], [7.711, 7.214, 20.108], [9.216, 7.146, 18.603], [1.046, 3.654, 23.948], [3.97, 6.642, 16.487], [9.063, 5.404, 22.183], [0.072, 8.994, 18.474], [9.026, 8.372, 14.636], [1.861, 9.556, 13.412], [7.574, 9.716, 15.097], [9.081, 6.636, 15.119], [1.365, 8.905, 19.825], [4.466, 1.203, 11.609], [8.997, 5.56, 13.462], [9.955, 6.963, 16.72], [6.33, 3.606, 16.919], [4.42, 2.18, 14.768], [3.055, 1.99, 16.03], [1.495, 1.141, 14.969], [4.962, 6.776, 12.753], [8.954, 3.469, 16.568], [5.216, 5.45, 18.393], [2.672, 2.003, 18.171], [7.686, 3.645, 20.09], [5.258, 2.797, 12.456], [7.335, 6.464, 15.797], [7.272, 2.112, 16.379], [7.909, 1.848, 18.342], [5.658, 5.415, 16.217], [7.982, 5.473, 18.368], [-0.048, 1.852, 18.234], [2.304, 5.304, 16.012]]}, "run_times": ["melt and quench of 2 cells with the learned potential PET-MAD, 64 runs (170 atoms): 2,002 to 7,638 s each on 4 vCPUs (AMD EPYC, Intel Xeon).", "r²SCAN relaxation, 128 runs (170 atoms): 120 to 1,322 s each on 16 vCPUs (AMD EPYC, Intel Xeon).", "HSE06 single point, 4 runs (170 atoms): 693 to 792 s each on 16 vCPUs (AMD EPYC)."]}